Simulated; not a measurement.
{"formula": "SrCoRhGe2", "space_group": "I-4m2", "property": "band gap", "method": {"name": "HSE06, without phonons or spin–orbit coupling", "program": "dft", "known_error": "In our tests HSE06 closed several narrow gaps, of up to 0.3 eV, and an optical one of 0.75 eV. A zero can also be false where the real crystal has a lower symmetry."}, "notes": ["The remaining notes are on the crystal's structure and ground state.", "r²SCAN puts the magnetic metals Cr, Fe and Co too low in energy beside many of their compounds, so one that has been made can seem unstable, most of all where that element is among its competing phases."], "caution": "Some of these results are doubtful; see the notes after them.", "values": {"band_gap_eV": 0.0, "sizes_of_the_largest_moments_within_atomic_spheres_μB": {"Co": 1.65}}, "structure": {"cell": {"a": 4.107, "c": 10.884}, "sites": [["Sr", "2a", 0, 0, 0], ["Co", "2c", 0, 0.5, 0.25], ["Rh", "2d", 0, 0.5, 0.75], ["Ge", "4e", 0, 0, 0.3637]], "relaxed_in": "r²SCAN", "starting_structure": "a calculated one from the Open Quantum Materials Database"}, "ground_state": {"method": "r²SCAN", "program": "dft", "energy_above_hull_meV_per_atom": 30, "band_gap_eV": 0.0, "magnetic_order": "antiferromagnetic"}, "notes_on_the_results": {"notes": ["The moments change markedly in HSE06: one on Co is 1.65 μB, against 0.72 μB in r²SCAN.", "In a metal a hybrid usually overstates the moments of d electrons, so the larger moment needn't be the right one.", "The remaining notes are on the crystal's structure and ground state.", "Only some starts reach its moments, and DFT often gives such a metal moments that the real one lacks, so this one's may not be real."]}, "run_times": {"this_property": ["HSE06 single point with band energies (10 atoms, 100 k-points, bands at 7 k-points, spin-polarised): 88 s on 16 vCPUs (AMD EPYC).", "HSE06 single point (10 atoms, 100 k-points, spin-polarised): 59 s on 16 vCPUs (AMD EPYC).", "Together these used 39 vCPU-minutes."]}}